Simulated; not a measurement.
{"formula": "FeAl", "space_group": "Pm-3m", "property": "the elastic constants, and the bulk, shear and Young's moduli", "method": {"name": "small strains, starting from the crystal as relaxed in rVV10", "program": "VASP 6.6.1", "run_in": "rVV10", "as_run": ["VASP strained the relaxed crystal, in rVV10."], "in_general": "The cell is strained slightly along each independent direction, its atoms are relaxed, and the elastic constants are read from the stresses, in the ground state's own method and magnetic order. The moduli are Hill's means for a dense polycrystal at 0 K. They say how a perfect crystal gives at first, and nothing of when it yields or breaks. Our DFT code, VASP or ABINIT gives the forces and stresses, and our own scripts fit the constants to them. Outside our DFT code they also relax the atoms, and they correct VASP's stress for its cutoff."}, "notes": ["VASP strained the relaxed crystal, in rVV10."], "values": {"bulk_modulus_in_GPa": 179, "shear_modulus_in_GPa": 97, "Young's_modulus_in_GPa": 247}, "structure": {"cell": {"a": 2.881}, "sites": [["Fe", "1a", 0, 0, 0], ["Al", "1b", 0.5, 0.5, 0.5]], "relaxed_in": "rVV10", "starting_structure": "a measured one from the Crystallography Open Database"}, "notes_on_the_results": {"notes": ["Elastic constants in GPa (atoms relaxed under strains of about 2%): C₁₁ = 254, C₁₂ = 142, C₄₄ = 140.", "A polycrystal, by Hill's mean: bulk modulus 179 GPa, shear modulus 97.2 GPa, Young's modulus 247 GPa, Poisson's ratio 0.27."]}, "run_times": {"this_calculation": ["The learned potential PET-OMat, finite-difference Hessian to precondition DFT's relaxation, 3 runs (2 atoms): 1 s each on 4 vCPUs (AMD EPYC), summing to 3 s.", "VASP, rVV10 relaxation in a fixed cell for the elastic constants, 3 runs (2 atoms, 28×28×28 k-mesh, spin-polarised, 1 step): 50 s to 7.3 min each on 16 vCPUs, summing to 13 min.", "Together these used 3.6 vCPU-hours."]}}